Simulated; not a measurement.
{"subject": "Diffusion of one Nb adatom on W(100)", "series": ["Adatoms on W(100), in which the adatom changes", "Nb adatoms on metals' bcc (100) faces, in which the substrate's metal changes"], "substrate": "The cell has W₉₆ and one adatom, in 12.65 × 12.65 Å at 90°, and is 23.4 Å high. It was cut from the bcc crystal (a = 3.162 Å in r²SCAN+rVV10), and its lowest 32 atoms are held. The clean slab was relaxed in each semilocal method, also from one random shake, after which it distorted by up to 0.27 Å in r²SCAN+rVV10 (which lowers the cell by 1.60 eV). Each method keeps its own lowest structure, and the others' began from r²SCAN+rVV10's. No other reconstruction was tried, whatever the real face does.", "method": {"r²SCAN+rVV10": "Plane-wave PAW in the DFT code, with a cutoff of 450 eV (the middle of a smooth one), 3 × 3 k-points centred on Γ, Gaussian smearing of 0.15 eV extrapolated to zero, and a dipole correction. Spin is collinear, with a free moment. Each site and saddle is converged to 0.03 eV/Å on DFT's own forces, and each saddle's DFT curvature along its path is negative or nearly zero, unless a doubt says otherwise. Forces had an SCF tolerance of 1e-6 eV an atom, which is looser than the default. Each energy had the default, and the program's search for lower electronic states. In a magnetic slab that search keeps the order of the slab's moments.", "PBEsol": "Converged in the same way at its own lattice constant (-0.2%), with a cutoff of 420 eV. r²SCAN+rVV10's points didn't give its barriers, so it had a search of its own, from those paths.", "RPBE": "Converged in the same way at its own lattice constant (+1.1%), with a cutoff of 420 eV. Its points began at r²SCAN+rVV10's, and it had no search of its own for other sites or paths.", "search": "The learned potential PET-MAD-S v1.6.0 and then PET-OMat-S v1.0.0, corrected to this case's 46 r²SCAN+rVV10 points, proposed the structures. From 9 unlike places it found 1 site and traced 2 paths between sites, and 5 exchanges with one surface atom, of which DFT followed the lowest if it came within about 0.6 eV of the hops. Every energy here is DFT's, but which sites a saddle joins, and the stability of each point in other directions, rest on that corrected potential.", "left_out": "The energies have no zero-point or thermal part, and no spin–orbit coupling. The cell is neutral, and the surface has no defects but those named."}, "known_errors": ["Against 87 measured barriers on flat faces, mostly of metals, r²SCAN+rVV10's median error is 26% (0.08 eV), more often too high than too low, which misses our mark of 20%. Between cases that share an adatom or a substrate and differ by over 0.1 eV, it has the right order in 169 of 186 pairs, with a mean error of 47% of the mean difference. The measurements have errors too, and those of different laboratories sometimes differ severalfold. On the 67 that all three have, the median errors are 25% in r²SCAN+rVV10, 26% in PBEsol and 19% in RPBE.", "Against 26 measured adsorption energies of metal atoms, nearly all on metals, r²SCAN+rVV10's median error is 26% (0.53 eV; always guessing the measured median gives 15%), and it binds too strongly in 21. That misses our mark of 10%.", "A harder search from other starts, begun on another potential, was made for 24 random cases of this sort. It changed none of 31 barriers by over 0.03 eV, and 2 more had a value in only one of the searches. Rearranged structures are only met by chance, and it met one over 0.1 eV below the usual search's lowest in 1 of those cases. In one its lowest site was 1.6 eV (20%) higher.", "In 15 random cases on flat metals, two more layers with a finer k-mesh and more vacuum changed barriers by a mean of 0.01 eV (2% of their mean size) and at most 0.03 eV, and adsorption energies by a mean of 0.04 eV (1% or less of their mean size) and at most 0.14 eV. In 1 case the larger cell gave no barrier. In one more the two cells' lowest sites were unlike structures, 2.8 eV apart.", "In 11 random cases on flat metals, a wider cell changed barriers by a mean of 0.01 eV (3% of their mean size) and at most 0.07 eV, and adsorption energies by a mean of 0.04 eV (1% of their mean size) and at most 0.11 eV. In one more the two cells' lowest sites were unlike structures, 1.1 eV apart."], "meanings": "An adsorption energy is from the clean slab and the free atom, and is negative where the atom binds. A barrier for hopping is the highest saddle on the lowest route that was found from the adatom's lowest site to a copy of it, less that site's energy. A structure counts as rearranged, and not as a site, if an atom of the slab has left its place, or if the adatom lies over 2 Å below where it would touch the slab from above (by covalent radii). In an exchange the adatom takes a surface atom's place, and that atom becomes the adatom. Its barrier also counts from the lowest site.", "doubts": ["Some of these results are doubtful; see the notes after them."], "energies_eV": {"barrier for hopping, in the easiest direction": {"r²SCAN+rVV10": 1.547, "PBEsol": 1.611, "RPBE": 1.58}, "barrier for hopping, in any other direction": {"r²SCAN+rVV10": 2.199, "PBEsol": 2.294, "RPBE": 2.071}, "barrier for exchange with a surface atom": {"r²SCAN+rVV10": 2.228, "PBEsol": 2.007, "RPBE": 2.052}, "adsorption energy": {"r²SCAN+rVV10": -7.156, "PBEsol": -8.105, "RPBE": -6.769}}, "agreement_between_methods": ["The barrier for hopping spans 0.064 eV among these 3 methods, or 4% of their mean size.", "The adsorption energy spans 1.336 eV among these 3 methods, or 18% of their mean size.", "Of the easiest hop and exchange, the easiest hop is lower in r²SCAN+rVV10, PBEsol and RPBE.", "They agree on the sign of each energy that more than one of them gives."], "rates_per_second": {"about": "At 25, 100, 250 and 400 °C, for crossing one copy of that saddle from the site that its barrier counts from, by transition-state theory with no tunnelling or recrossing. Every method takes r²SCAN+rVV10's prefactors, which treat the adatom alone, on a held slab, as a quantum harmonic oscillator. The prefactors haven't been checked against measurements, and an error of 0.1 eV in a barrier changes a rate 49-fold at 25 °C and 5.6-fold at 400 °C.", "hopping, in the easiest direction": {"prefactor": "4.0e12, 4.0e12, 4.0e12, 4.0e12 (from vibrations of 4.2, 4.3 and 6.4 THz at the site, and 4.9 and 6.0 THz across the saddle)", "r²SCAN+rVV10": "2.8e-14, 5.1e-9, 5.0e-3, 1.0e1", "PBEsol": "2.4e-15, 7.0e-10, 1.2e-3, 3.4e0", "RPBE": "7.9e-15, 1.8e-9, 2.4e-3, 5.9e0", "fastest_over_slowest": "12, 7.3, 4.1, 3"}, "hopping, in any other direction": {"prefactor": "4.8e12, 4.7e12, 4.7e12, 4.7e12 (from vibrations of 4.2, 4.3 and 6.4 THz at the site, and 4.1 and 6.1 THz across the saddle)", "r²SCAN+rVV10": "3.2e-25, 9.4e-18, 3.1e-9, 1.6e-4", "PBEsol": "8.0e-27, 4.9e-19, 3.7e-10, 3.1e-5", "RPBE": "4.7e-23, 5.1e-16, 5.3e-8, 1.5e-3", "fastest_over_slowest": "5.9e3, 1.0e3, 1.4e2, 47"}, "exchange with a surface atom": {"prefactor": "4.0e12, 4.0e12, 4.0e12, 4.0e12 (assumed to be that for hopping in the easiest direction, so these rates may be tenfold off or more)", "r²SCAN+rVV10": "8.8e-26, 3.2e-18, 1.4e-9, 8.2e-5", "PBEsol": "4.8e-22, 3.1e-15, 1.8e-7, 3.7e-3", "RPBE": "8.3e-23, 7.7e-16, 6.8e-8, 1.7e-3", "fastest_over_slowest": "5.4e3, 9.7e2, 1.3e2, 45"}}, "routes_in_r²SCAN+rVV10": {"barrier for hopping, in the easiest direction": "On the corrected potential the route has 2 moves, of 3.1 and 3.1 Å, and advances by (3.2, 3.2) Å.", "barrier for hopping, in any other direction": "On the corrected potential the route has 2 moves, of 3.1 and 3.2 Å, and advances by (-3.2, 3.2) Å.", "barrier for exchange with a surface atom": "On the corrected potential the W atom that is pushed out ends 4.6 Å from where the adatom was."}, "sites_and_saddles_in_r²SCAN+rVV10": {"lowest site": {"place": "0.2 Å from a fourfold hollow", "nearest_neighbours_A": "1 W at 2.61, 2 W at 2.64, 1 W at 2.69, 1 W at 3.02", "height_over_the_clean_slab's_outermost_atom_A": 1.5, "most_displaced_atom_of_the_slab": "W, by 0.23 Å", "adatom's_Bader_charge_e": 0.19, "adatom's_Hirshfeld_moment_muB": 0.01, "cell's_moment_muB": 0.17, "change_in_the_work_function_eV": -0.36, "atoms_around_the_adatom_A": "Nb 0.00 0.00 0.00; W 1.52 -1.52 -1.49; W 1.62 1.47 -1.48; W -1.47 -1.62 -1.48; W -1.59 1.59 -1.48; W 0.01 -0.01 -3.02"}, "saddle of the hop in the easiest direction": {"energy_over_the_lowest_site_eV": 1.547, "place": "a bridge", "nearest_neighbours_A": "2 W at 2.35", "height_over_the_clean_slab's_outermost_atom_A": 1.19, "most_displaced_atom_of_the_slab": "W, by 0.38 Å", "adatom's_Bader_charge_e": 0.38, "adatom's_Hirshfeld_moment_muB": 0.06, "cell's_moment_muB": 0.22, "change_in_the_work_function_eV": -0.1, "adatom's_rough_share_of_the_motion_along_the_path": 0.64, "atoms_around_the_adatom_A": "Nb 0.00 0.00 0.00; W 2.10 -0.05 -1.06; W -2.10 0.08 -1.06; W -0.02 -1.50 -2.63; W 0.03 1.54 -2.62; W 1.44 -2.88 -1.15; W -1.45 2.92 -1.15; W -1.35 -3.19 -1.16; W 1.36 3.24 -1.16"}, "saddle of the hop in another direction": {"energy_over_the_lowest_site_eV": 2.199, "place": "a bridge", "nearest_neighbours_A": "2 W at 2.42", "height_over_the_clean_slab's_outermost_atom_A": 1.83, "most_displaced_atom_of_the_slab": "W, by 0.20 Å", "adatom's_Bader_charge_e": 0.33, "adatom's_Hirshfeld_moment_muB": 0.02, "cell's_moment_muB": 0.9, "change_in_the_work_function_eV": -0.32, "adatom's_rough_share_of_the_motion_along_the_path": 0.92, "atoms_around_the_adatom_A": "Nb 0.00 0.00 0.00; W -0.09 -1.57 -1.84; W 0.09 1.57 -1.84; W -1.61 0.02 -3.28; W 1.61 -0.02 -3.28; W -2.95 -1.79 -1.81; W 2.95 1.79 -1.81; W -3.31 1.76 -1.83; W 3.31 -1.76 -1.83"}, "saddle of the exchange": {"energy_over_the_lowest_site_eV": 2.228, "nearest_neighbours_A": "1 W at 2.53, 1 W at 2.70, 1 W at 2.77, 1 W at 2.82, 1 W at 2.95", "height_over_the_clean_slab's_outermost_atom_A": 0.79, "most_displaced_atom_of_the_slab": "W, by 1.56 Å, with its neighbours 1 W at 2.40, 1 W at 2.62, 1 W at 2.68, 1 Nb at 2.82 Å", "adatom's_Bader_charge_e": 0.38, "adatom's_Hirshfeld_moment_muB": 0.01, "cell's_moment_muB": 13.43, "change_in_the_work_function_eV": -0.03, "adatom's_rough_share_of_the_motion_along_the_path": 0.33, "atoms_around_the_adatom_A": "Nb 0.00 0.00 0.00; W 0.62 0.65 -2.37; W 2.34 -1.12 -0.75; W -1.17 2.39 -0.75; W -2.00 -1.99 -0.17; W 2.05 1.98 -0.77; W 0.49 -2.47 -2.18; W -2.51 0.54 -2.18; W -1.00 -0.97 -3.88"}, "end of the exchange": {"nearest_neighbours_A": "1 W at 2.64, 1 W at 2.72, 1 W at 2.80, 1 W at 2.82, 1 W at 2.83, 1 W at 3.01, 1 W at 3.02", "height_over_the_clean_slab's_outermost_atom_A": 0.19, "most_displaced_atom_of_the_slab": "W, by 2.76 Å, with its neighbours 1 W at 2.52, 1 W at 2.55, 1 W at 2.61, 1 Nb at 2.64, 1 W at 2.96 Å", "place": "in the place of the atom that it pushed out", "adatom's_Bader_charge_e": 0.76, "adatom's_Hirshfeld_moment_muB": -0.03, "cell's_moment_muB": 12.81, "change_in_the_work_function_eV": -0.3, "atoms_around_the_adatom_A": "Nb 0.00 0.00 0.00; W -1.69 -1.59 1.25; W 1.56 -1.53 -1.63; W -1.62 -1.52 -1.71; W 1.54 1.67 -1.67; W -1.58 1.62 -1.69; W 2.99 0.24 -0.20; W -0.14 -3.01 -0.17; W -3.19 0.01 -0.16; W -0.01 0.05 -3.25; W -0.20 3.41 -0.21"}}, "in_the_other_searches": {"PBEsol": {"lowest site": {"place": "0.3 Å from a fourfold hollow", "nearest_neighbours_A": "1 W at 2.60, 2 W at 2.62, 1 W at 2.64, 1 W at 2.99", "size_of_the_adatom's_moment_muB": 0.0}, "saddle of the easiest hop": {"place": "a bridge", "nearest_neighbours_A": "2 W at 2.35", "size_of_the_adatom's_moment_muB": 0.0}}}, "clean_surface": {"work_function_eV": {"r²SCAN+rVV10": 4.43, "PBEsol": 4.42, "RPBE": 4.17}, "top_layer's_d_band_centre_from_the_Fermi_level_eV": {"r²SCAN+rVV10": {"W": 0.11}}, "largest_Hirshfeld_moment_of_an_atom_muB": {"r²SCAN+rVV10": 0.47, "PBEsol": 0.0, "RPBE": 0.0}}, "free_atom": {"moment_muB": {"r²SCAN+rVV10": 5.0, "PBEsol": 5.0, "RPBE": 5.0}, "has_fractional_occupations_in": ["PBEsol"]}, "notes_on_the_results": {"doubts": ["For the clean slab, the program warned in r²SCAN+rVV10 that a lower electronic state was seen but not reached.", "The clean slab is magnetic in r²SCAN+rVV10 (up to 0.47 μB on an atom), but not in PBEsol and RPBE. That magnetism may be an error of the functional, which its values then carry."]}, "run_times": ["r²SCAN+rVV10 relaxation of a bulk metal in the DFT code (1 atoms): 9 s on 8 vCPUs (AMD EPYC).", "r²SCAN+rVV10 relaxation of a clean slab (96 atoms): 1,709 s on 16 vCPUs (AMD EPYC).", "search for sites and paths on the learned potential PET-MAD-S v1.6.0 (97 atoms): 292 s on 8 vCPUs (Intel Xeon).", "r²SCAN+rVV10 single points that steer the search in the DFT code, 8 runs (97 atoms): 42 to 190 s each on one H100.", "search for sites and paths on the learned potential PET-OMat-S v1.0.0, corrected to the DFT points so far, 7 runs (97 atoms): 168 to 760 s each on 8 vCPUs (AMD EPYC, Intel Xeon).", "r²SCAN+rVV10 points that settle a minimum, and its search for lower states, in the DFT code, 2 runs (97 atoms): 88 to 171 s each on one H100.", "r²SCAN+rVV10 points that settle a saddle, and its search for lower states, in the DFT code, 4 runs (97 atoms): 186 to 266 s each on one H100.", "r²SCAN+rVV10 single point of a clean slab, with the search for lower states, in the DFT code (96 atoms): 4,902 s on 16 vCPUs (AMD EPYC).", "r²SCAN+rVV10 states of a free atom in the DFT code (1 atoms): 89 s on 8 vCPUs (AMD EPYC).", "r²SCAN+rVV10 single points for the adatom's vibrations in the DFT code, 3 runs (97 atoms): 78 to 92 s each on one H100.", "PBEsol relaxation of a bulk metal in the DFT code (1 atoms): 8 s on 8 vCPUs (AMD EPYC).", "PBEsol relaxation of a clean slab, 2 runs (96 atoms): 51 to 537 s each on 16 vCPUs (AMD EPYC).", "PBEsol single point of a clean slab, with the search for lower states, in the DFT code (96 atoms): 509 s on 16 vCPUs (AMD EPYC).", "PBEsol states of a free atom in the DFT code (1 atoms): 28 s on 8 vCPUs (AMD EPYC).", "PBEsol points that settle a minimum, and its search for lower states, in the DFT code, 3 runs (97 atoms): 38 to 52 s each on one H100.", "PBEsol points that settle a saddle, and its search for lower states, in the DFT code, 5 runs (97 atoms): 58 to 132 s each on one H100.", "search for sites and paths on the learned potential PET-OMAD-S v1.0.0, corrected to the DFT points so far (97 atoms): 799 s on 8 vCPUs (AMD EPYC).", "PBEsol single points that steer the search in the DFT code, 4 runs (97 atoms): 13 to 20 s each on one H100.", "RPBE relaxation of a bulk metal in the DFT code (1 atoms): 7 s on 8 vCPUs (AMD EPYC).", "RPBE relaxation of a clean slab, 2 runs (96 atoms): 40 to 506 s each on 16 vCPUs (AMD EPYC).", "RPBE single point of a clean slab, with the search for lower states, in the DFT code (96 atoms): 444 s on 16 vCPUs (AMD EPYC).", "RPBE states of a free atom in the DFT code (1 atoms): 17 s on 8 vCPUs (AMD EPYC).", "RPBE points that settle a minimum, and its search for lower states, in the DFT code (97 atoms): 60 s on one H100.", "RPBE points that settle a saddle, and its search for lower states, in the DFT code, 3 runs (97 atoms): 63 to 76 s each on one H100."]}